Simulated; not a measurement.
{"formula": "Ba3O(CO4)", "space_group": "I4/mcm", "property": "effective masses", "method": {"name": "r²SCAN without spin–orbit coupling or phonons, as the bare bands' conductivity masses, averaged over each edge's carriers at 300 K", "program": "The DFT code and BoltzTraP2 26.3.1", "known_error": "In our tests against HSE06 with spin–orbit coupling, r²SCAN's mean masses were 8% off for the electrons of 12 semiconductors and 13% off for the holes of nine, which were mostly too light."}, "notes": ["A carrier's mass is the harmonic mean over directions.", "The distance to the next band is the least at one k-point, among the states within 0.1 eV of the edge.", "The remaining notes are on the crystal's structure and ground state.", "The gap in r²SCAN is typically 20 to 30% too narrow, by our tests."], "structure": {"cell": {"a": 7.259, "c": 10.525}, "sites": [["Ba", "4a", 0, 0, 0.25], ["Ba", "8h", 0.1813, 0.6813, 0], ["C", "4b", 0, 0.5, 0.25], ["O", "4c", 0, 0, 0], ["O", "16l", 0.1122, 0.6122, 0.3282]], "relaxed_in": "r²SCAN", "starting_structure": "a calculated one from the Alexandria database"}, "values": {"electron_mass_mₑ": 0.78, "electron_masses_by_direction_mₑ": {"in the ab plane": 1.0, "along c": 0.52}, "electron_density_of_states_mass_mₑ": 1.5, "effective_density_of_conduction_states_at_300_K_per_cm3": 4.7e+19, "conduction_bottom_at": "Γ", "distance_to_the_next_conduction_band_eV": 0.0, "hole_mass_mₑ": 1.5, "hole_masses_by_direction_mₑ": {"in the ab plane": 2.0, "along c": 0.92}, "hole_density_of_states_mass_mₑ": 5.6, "effective_density_of_valence_states_at_300_K_per_cm3": 3.3e+20, "valence_top_at": "Γ", "distance_to_the_next_valence_band_eV": 0.0}, "ground_state": {"method": "r²SCAN", "program": "dft", "energy_above_hull_meV_per_atom": 57, "magnetic_order": "none"}, "notes_on_the_results": {"notes": ["Two bands meet at the conduction bottom, to within 5 meV.", "Two bands meet at the valence top, to within 5 meV."]}, "run_times": {"this_property": ["r²SCAN single point with band energies (18 atoms, 75 k-points, bands at 27 k-points): 14 s on 4 vCPUs (AMD EPYC).", "r²SCAN single point with band energies, 5 runs (18 atoms, 75 k-points): from 15 s (bands at 154 k-points) to 26 s (bands at 320 k-points) on 16 vCPUs (AMD EPYC), summing to 99 s.", "BoltzTraP2, band interpolation and Boltzmann transport (18 atoms, 8 bands, 660 irreducible k-points): 18 s on 4 vCPUs (AMD EPYC).", "Together these used 29 vCPU-minutes."]}}